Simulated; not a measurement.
{"formula": "CsNaSeF6", "space_group": "P312", "property": "refractive index and optical absorption", "method": {"name": "r²SCAN by independent particles, moved to HSE06's gap, without excitons, local fields, phonons or spin–orbit coupling", "program": "dft", "known_error": "In our tests on 54 crystals with direct gaps over 1.2 eV, it missed the refractive index measured below the gap by 3% on average, while Abbe numbers were about a quarter too high, and absorption near the edge was often only half the measured."}, "notes": ["The onsets rest on HSE06's gap, which is too narrow in such halides, and leave out excitons, which lower a real edge and so take back part of that error. In our tests on five, that gap lay from 1.5 eV under the measured edge of absorption to 0.3 above it.", "The remaining notes are on the crystal's structure and ground state.", "The gap of a halide in r²SCAN is typically 25 to 35% too narrow, by our tests."], "caution": "Some of these results are doubtful; see the notes after them.", "structure": {"cell": {"a": 5.761, "c": 6.33}, "sites": [["Cs", "1a", 0, 0, 0], ["Na", "1d", "1/3", "2/3", 0.5], ["Se", "1f", "2/3", "1/3", 0.5], ["F", "6l", 0.4015, 0.0449, 0.6761]], "relaxed_in": "r²SCAN", "starting_structure": "a calculated one from the Alexandria database"}, "values": {"refractive_index_at_long_wavelengths": 1.52, "electronic_permittivity": 2.33, "refractive_index_at_589_nm": 1.55, "birefringence_at_long_wavelengths": 0.001, "birefringence_at_589_nm": 0.0, "abbe_number": 32, "onset_of_direct_absorption_at_1_per_μm_eV": 5.86, "onset_above_band_gap_eV": 0.06, "onset_of_direct_absorption_at_10_per_μm_eV": 5.97, "direct_absorption_at_589_nm_per_μm": 0, "efficiency_of_an_ideal_solar_cell_0.5_μm_thick_by_direct_absorption_percent": 0.0}, "ground_state": {"method": "r²SCAN", "program": "dft", "energy_above_hull_meV_per_atom": 75, "magnetic_order": "none"}, "notes_on_the_results": {"notes": ["Every transition is moved up by 0.94 eV, which makes the least direct gap 5.86 eV, as in HSE06. The band gap in HSE06 is 5.80 eV, and without phonons nothing is absorbed between the two.", "The transition across r²SCAN's least direct gap, at A, is allowed: its Kane energy 2|p|²/m is 1.51 eV, as a mean over polarisations (0.00 across c and 4.5 along c).", "Some polarisation reaches 1 per μm at 5.86 eV, and at 5.94 eV all of them do, a spread of 0.09 eV. By axis, it is first reached at 5.94 eV across c and 5.86 eV along c.", "Up to 13 eV, the mean ε₂, smoothed by 0.1 eV, has peaks of 8.1 at 6.2 eV, 2.3 at 8.5 eV, 9.1 at 9.7 eV and 0.87 at 12.0 eV.", "Spin–orbit coupling, which is left out, narrows the band gap by 0.10 eV, and may move the onsets by as much."]}, "run_times": {"this_property": ["HSE06 single point with band energies (9 atoms, 48 k-points, bands at 4 k-points): 16 s on 16 vCPUs (AMD EPYC).", "r²SCAN single point with independent-particle optics (9 atoms, 5×5×5 k-mesh, 74 bands, k·p interpolation between the k-points): 26 s on 4 vCPUs (AMD EPYC).", "r²SCAN single point with independent-particle optics (9 atoms, 5×5×5 k-mesh, 1 k-point for the optics, 22 empty bands): 18 s on 4 vCPUs (Intel Xeon).", "Together these used 7.2 vCPU-minutes."]}}